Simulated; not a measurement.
{"formula": "LiHgI3", "space_group": "Cmc2_1", "property": "Bader charges", "method": {"name": "r²SCAN+rVV10, with Bader's analysis of the density", "program": "our DFT code", "known_error": "In our tests on over 100 crystals, our DFT code's and VASP's mean charges of an element differed by 0.01 e in the median, and by about 0.3 e at most, in perchlorates, where our DFT code's match a calculation with all the electrons."}, "notes": ["Sites are numbered by element in the order of the structure's list, and are given only where an element's atoms differ by 0.05 e or more.", "A Bader charge is not an oxidation state: in a salt it's usually smaller, and in an alloy it also counts how the atoms share the space.", "Our own script averages the atoms' charges, and gives any maximum of the density on a bond between two like atoms of a non-metal or metalloid to those atoms.", "The values leave out spin–orbit coupling.", "The remaining notes are on the crystal's structure and ground state.", "The gap of a halide in r²SCAN+rVV10 is typically 25 to 35% too narrow, by our tests.", "With spin–orbit coupling a gap in r²SCAN+rVV10 is usually too narrow, so it needn't be nearer the real one than the gap without."], "structure": {"cell": {"a": 4.386, "b": 21.93, "c": 7.218}, "sites": [["Li", "4a", 0, 0.1688, 0], ["Hg", "4a", 0, 0.3756, 0.0552], ["I", "4a", 0, 0.0602, 0.731], ["I", "4a", 0, 0.2685, 0.2682], ["I", "4a", 0, 0.3967, 0.684]], "relaxed_in": "r²SCAN+rVV10", "starting_structure": "a calculated one from the Alexandria database"}, "values": {"mean_charges_e": {"Li": 0.91, "Hg": 0.44, "I": -0.45}, "charges_of_unlike_sites_e": {"I1": -0.35, "I2": -0.55, "I3": -0.44}, "mean_basin_volumes_Å3": {"Li": 4.2, "Hg": 27.1, "I": 47.3}}, "ground_state": {"method": "r²SCAN+rVV10", "program": "our DFT code", "energy_above_hull_meV_per_atom": 4, "magnetic_order": "none"}, "run_times": {"this_property": ["Our DFT code, r²SCAN+rVV10 single point with Bader charges (10 atoms, 135 k-points): 58 s on 4 vCPUs (Intel Xeon)."]}}